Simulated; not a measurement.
{"formula": "La4SiSbN", "space_group": "Cmcm", "property": "magnetic moments under pressure", "method": {"name": "r²SCAN+rVV10, from cells of slightly less and more volume with the shape and atoms relaxed, at 0 K", "program": "dft", "known_error": "In our tests of r²SCAN on three strongly magnetic metals, the net moment's fall with pressure was within 12% of the measured one in two of them, but three times too small in YFe₂, and in 29 crystals whose d ln m/d ln V was 1 or more, another meta-GGA found no magnetic order in half, and typically differed by a factor of two in the rest."}, "notes": ["The values leave out spin–orbit coupling.", "The remaining notes are on the crystal's structure and ground state.", "r²SCAN+rVV10 can give a metal moments that are too large, or that the real one lacks, and can choose the wrong order."], "structure": {"cell": {"a": 6.796, "b": 17.285, "c": 6.779}, "sites": [["La", "4c", 0, 0.0661, 0.25], ["La", "4c", 0, 0.4176, 0.25], ["La", "8d", 0.25, 0.25, 0], ["Si", "4c", 0, 0.8858, 0.25], ["Sb", "4c", 0, 0.6098, 0.25], ["N", "4c", 0, 0.2792, 0.25]], "relaxed_in": "r²SCAN+rVV10", "starting_structure": "a calculated one from the Alexandria database"}, "values": {"log_moment_slope_with_log_volume": 1.17, "hydrostatic_bulk_modulus_GPa": 66.3}, "ground_state": {"method": "r²SCAN+rVV10", "program": "dft", "energy_above_hull_meV_per_atom": 76, "magnetic_order": "ferromagnetic"}, "notes_on_the_results": {"notes": ["With 2% less and more volume (steps of 0.02 in ln V), and the shape and atoms relaxed, in the same magnetic order, the pressure changes by +1.38 and −1.27 GPa, which is a bulk modulus of 66.3 GPa. Each 1% of volume changes a by 0.34%, b by 0.32% and c by 0.35%.", "The integral of the spin density's size, which is 0.20 μB per atom, changes by −2.49% when squeezed and by +2.20% when stretched, so d ln m/d ln V is 1.17. The net moment changes by −0.027 and +0.024 μB per formula unit."]}, "run_times": {"this_property": ["r²SCAN+rVV10 relaxation in a fixed cell, 8 runs (14 atoms, 216 k-points, spin-polarised): from 34 s (3 steps) to 1.7 min (4 steps) on 16 vCPUs, summing to 8.6 min."]}}